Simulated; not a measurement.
{"formula": "TaCrRh6", "space_group": "P4/mmm", "property": "Bader charges", "method": {"name": "r²SCAN, with Bader's analysis of the density", "program": "our DFT code", "known_error": "In our tests on over 100 crystals, our DFT code's and VASP's mean charges of an element differed by 0.01 e in the median, and by about 0.3 e at most, in perchlorates, where our DFT code's match a calculation with all the electrons."}, "notes": ["A Bader charge is not an oxidation state: in a salt it's usually smaller, and in an alloy it also counts how the atoms share the space.", "Our own script averages the atoms' charges, and gives any maximum of the density on a bond between two like atoms of a non-metal or metalloid to those atoms.", "Electrons between the atoms, as in an electride, count as an atom's unless the density has a maximum there.", "The values leave out spin–orbit coupling.", "The remaining notes are on the crystal's structure and ground state.", "r²SCAN puts the magnetic metals Cr, Fe and Co too low in energy beside many of their compounds, so one that has been made can seem unstable, most of all where that element is among its competing phases.", "r²SCAN can give a metal moments that are too large, or that the real one lacks, and can choose the wrong order."], "structure": {"cell": {"a": 5.422, "c": 3.819}, "sites": [["Ta", "1a", 0, 0, 0], ["Cr", "1c", 0.5, 0.5, 0], ["Rh", "2f", 0, 0.5, 0], ["Rh", "4k", 0.2525, 0.2525, 0.5]], "relaxed_in": "r²SCAN", "starting_structure": "a calculated one from the Alexandria database"}, "values": {"mean_charges_e": {"Ta": 1.6, "Cr": 1.02, "Rh": -0.44}, "mean_basin_volumes_Å3": {"Ta": 11.9, "Cr": 9.8, "Rh": 15.1}}, "ground_state": {"method": "r²SCAN", "program": "our DFT code", "energy_above_hull_meV_per_atom": 33, "magnetic_order": "antiferromagnetic"}, "run_times": {"this_property": ["Our DFT code, r²SCAN single point with Bader charges (16 atoms, 400 k-points, spin-polarised): 42 s on 16 vCPUs (AMD EPYC)."]}}